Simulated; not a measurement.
{"formula": "Ca3NpPu2N6", "space_group": "C2/m", "property": "plasma frequency and Fermi velocity", "method": {"name": "r²SCAN", "program": "The DFT code and BoltzTraP2 26.3.1", "known_error": "In our tests on 28 metals, its plasma frequencies missed the measured ones by 13% in the median and were mostly too high, most of all in the magnets Fe and FeSn, at 1.7 and 2.6 times the measured."}, "notes": ["BoltzTraP2 interpolated the bands from 2663 irreducible k-points. The sums over the Fermi surface are at 300 K, without spin–orbit coupling. The plasma frequency is Drude's, unscreened. All electrons are taken to have one mean free path λ, which isn't calculated. Correlations that make electrons heavier are left out.", "In reality an actinide's 5f bands are much changed by spin–orbit coupling and by correlation, which are left out, so these figures are only a rough guide wherever those bands reach the Fermi level.", "These are the figures of the magnetic order that is given, and can change much with that order.", "The remaining notes are on the crystal's structure and ground state.", "A partly filled 5f shell has several states in r²SCAN, and a calculation can end in one that is up to 0.1 eV per atom above the lowest, with another gap and another ranking of the magnetic orders. In our tests, r²SCAN's volumes for metals with moments on uranium, plutonium or americium ran from 6% too small to 15% too large.", "The ground state's moments on neptunium and plutonium are the spins alone, without the orbital moments that spin–orbit coupling brings. The real moments on neptunium and plutonium, and their order, may be quite different, and in many such metals they vanish.", "DFT can miss strong correlation in the 5f bands of neptunium and plutonium, so the real states at the Fermi level may be quite different.", "r²SCAN can give a metal moments that are too large, or that the real one lacks, and can choose the wrong order."], "caution": "Some of these results are doubtful; see the notes after them.", "structure": {"cell": {"a": 6.064, "b": 10.538, "c": 6.008, "beta": 108.94}, "sites": [["Ca", "2a", 0, 0, 0], ["Ca", "4g", 0, 0.333, 0], ["Np", "2d", 0, 0.5, 0.5], ["Pu", "4h", 0, 0.1669, 0.5], ["N", "4i", 0.2593, 0, 0.7173], ["N", "8j", 0.2387, 0.3359, 0.7196]], "relaxed_in": "r²SCAN", "starting_structure": "a calculated one from the Alexandria database"}, "values": {"plasma_frequency_eV": 0.31, "rms_fermi_velocity_1e5_m_per_s": 0.97, "resistivity_times_mean_free_path_1e-16_ohm_m2": 532, "lowest_plasma_frequency_eV": 0.22, "highest_plasma_frequency_eV": 0.43, "resistivity_times_mean_free_path_along_best_axis_1e-16_ohm_m2": 289, "resistivity_times_mean_free_path_along_worst_axis_1e-16_ohm_m2": 976, "spin_polarisation_of_current_percent": 100}, "ground_state": {"method": "r²SCAN", "program": "dft", "energy_above_hull_meV_per_atom": 0, "magnetic_order": "ferromagnetic", "kind_of_order_is_decided_in_this_method": false}, "notes_on_the_results": {"notes": ["The plasma frequency is 0.43 eV along a, 0.23 normal to the ab plane and 0.22 along b, with a root mean square of 0.31.", "The resistivity times λ is 289 × 10⁻¹⁶ Ω m² at 3° from a, 870 at 3° from the normal to the ab plane and 976 along b, with a harmonic mean of 532.", "The mean plasma frequency is 0.31 eV for the majority spin and 0.00 eV for the minority spin, which add in squares. In these sums the two spins have 0.06 and 0.00 states per eV and atom. With one relaxation time, the current's spin polarisation is 100%, in favour of the majority spin.", "In this method it has few carriers, whose number rests on a slight overlap of the bands, so these figures are only rough.", "The remaining notes are on the crystal's structure and ground state.", "The magnetic order is undecided, since the states that were compared may fill their orbitals differently.", "The ground state's bands, in r²SCAN, touch or overlap only slightly, and that functional can close a real gap.", "Spin–orbit coupling takes the ground state's density of states at the Fermi level from 0.10 to 0.50 per eV per atom."]}, "run_times": {"this_property": ["r²SCAN single point with band energies, 12 runs (12 atoms, 8×8×8 k-mesh, spin-polarised): from 91 s (bands at 452 k-points) to 6.2 min (bands at 366 k-points) on 16 vCPUs, summing to 42 min.", "BoltzTraP2, band interpolation and Boltzmann transport, 4 runs (12 atoms, 7 bands): from 4 s (150 irreducible k-points) to 32 s (2,663 irreducible k-points) on 4 vCPUs (AMD EPYC), summing to 47 s.", "Together these used 11 vCPU-hours."]}}